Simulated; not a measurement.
{"formula": "SrNiAl4", "space_group": "Pmma", "property": "Bader charges", "method": {"name": "r²SCAN, with Bader's analysis of the density", "program": "our DFT code", "known_error": "In our tests on over 100 crystals, our DFT code's and VASP's mean charges of an element differed by 0.01 e in the median, and by about 0.3 e at most, in perchlorates, where our DFT code's match a calculation with all the electrons."}, "notes": ["Sites are numbered by element in the order of the structure's list, and are given only where an element's atoms differ by 0.05 e or more.", "A Bader charge is not an oxidation state: in a salt it's usually smaller, and in an alloy it also counts how the atoms share the space.", "Our own script averages the atoms' charges, and gives any maximum of the density on a bond between two like atoms of a non-metal or metalloid to those atoms.", "Electrons between the atoms, as in an electride, count as an atom's unless the density has a maximum there."], "values": {"mean_charges_e": {"Sr": 1.28, "Ni": -4.02, "Al": 0.69}, "charges_of_unlike_sites_e": {"Al1": 1.38, "Al2": 0.46, "Al3": 0.45}, "mean_basin_volumes_Å3": {"Sr": 19.7, "Ni": 31.0, "Al": 15.9}}, "structure": {"cell": {"a": 7.715, "b": 3.986, "c": 7.435}, "sites": [["Sr", "2e", 0.25, 0, 0.4075], ["Ni", "2e", 0.25, 0, 0.8336], ["Al", "2a", 0, 0, 0], ["Al", "2f", 0.25, 0.5, 0.056], ["Al", "4j", 0.0719, 0.5, 0.7368]], "relaxed_in": "r²SCAN", "starting_structure": "a calculated one from the Alexandria database"}, "ground_state": {"method": "r²SCAN", "program": "our DFT code", "energy_above_hull_meV_per_atom": 15, "magnetic_order": "none"}, "run_times": {"this_property": ["Our DFT code, r²SCAN single point with Bader charges (12 atoms, 400 k-points): 17 s on 16 vCPUs (AMD EPYC)."]}}